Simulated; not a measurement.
{"formula": "BaSnF6", "space_group": "R-3", "property": "vacancy", "of": {"defect": "F vacancy", "charge": 0}, "method": {"name": "r²SCAN supercell, relaxed in a fixed cell", "program": "dft", "known_error": "In 25 pure metals the vacancy's energy was 0.3 eV from the measured one on average and up to 1.1 eV off, and five vacancies other than O's in compounds with a gap were 0.2 to 1.1 eV too low; no alloy or metallic compound was checked, and of magnetic compounds only two oxides, whose O vacancies were 0.3 and 0.9 eV too high."}, "notes": ["It is in a supercell of 72 atoms that repeats every 10.5 Å.", "In the compound the chemical potential of F is at most its element's, and wherever it is lower, the vacancy costs less by as much.", "Only the neutral defect was calculated, though in a crystal with a gap a charged one may cost less.", "The values leave out spin–orbit coupling.", "The remaining notes are on the crystal's structure and ground state.", "The gap of a halide in r²SCAN is typically 25 to 35% too narrow, by our tests."], "values": {"formation_energy_with_its_atom_put_in_its_element_eV": 4.94, "the_same_with_no_atom_moved_eV": 5.32, "element_as": "F₂ molecules", "change_of_net_moment_muB": 1.0}, "structure": {"cell": {"a": 7.407, "c": 7.383}, "sites": [["Ba", "3a", 0, 0, 0], ["Sn", "3b", 0, 0, 0.5], ["F", "18f", 0.0669, 0.2346, 0.6657]], "relaxed_in": "r²SCAN", "starting_structure": "a calculated one from the Materials Project"}, "ground_state": {"method": "r²SCAN", "program": "dft", "energy_above_hull_meV_per_atom": 0, "magnetic_order": "none"}, "notes_on_the_results": {"notes": ["Relaxing moves the nearest atom, Sn, by 0.14 Å inwards.", "The crystal's gap in r²SCAN is 6.38 eV, and the vacancy leaves 1.0 electrons in it, about 3.6 eV above the valence band, and 1.0 empty states in it, about 5.2 eV above the valence band. Further filled levels lie up to about 0.3 eV above the valence band.", "A learned potential (PET-OMat) gave DFT its first guess, and found no other low minimum by pushing the atoms around this vacancy."]}, "run_times": {"this_property": ["The learned potential PET-OMat, relaxations of a supercell with a vacancy (71 atoms, 1 defect position): 78 s on 16 vCPUs (AMD EPYC).", "r²SCAN relaxation in a fixed cell, 3 runs (9 k-points): from 42 s (72 atoms, 6 steps) to 71 s (71 atoms, spin-polarised, 4 steps) on 16 vCPUs (AMD EPYC), summing to 2.7 min.", "r²SCAN single point, 4 runs (71 atoms, spin-polarised): from 39 s (9 k-points) to 2.2 min (3×3×3 k-mesh) on 16 vCPUs (AMD EPYC), summing to 4.7 min.", "r²SCAN single point, 2 runs (8 atoms): 8 s (81 k-points) and 22 s (243 k-points) on 4 vCPUs (AMD EPYC).", "Together these used 2.4 vCPU-hours.", "Its runs, timed or not, include those on the perfect crystal, but not any shared ones behind its element's energy."]}}